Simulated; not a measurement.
{"material": "amorphous Ta₀.₇Si₀.₃O₂.₃₅ on monolayer MoS₂", "family": "amorphous insulators on monolayer channels", "design": {"channel": "MoS2", "host": "Ta", "guest": "Si", "share": 0.3, "nitrogen": 0}, "what": "one periodic stack of amorphous Ta₀.₇Si₀.₃O₂.₃₅ and monolayer MoS₂, with two interfaces", "formula": "Mo12Ta24H8O84S24Si10", "method": "A stack is periodic, with one perfect trigonal prismatic sheet of 12 formula units between the two faces of a film of the insulator. The film was melted and quenched alone by the learned potential PET-MAD, with every mass set to 25 u, and four hydrogens on each face, which extra anions balance (two H₂O in an oxide). Restraints kept it within 21 Å, the anions apart, and each hydrogen on an anion near its face. That potential, with D3's dispersion, laid the sheet on the film and set the stack's height. Then r²SCAN+rVV10 relaxed its atoms for up to about eight steps at Γ, and r²SCAN at one other k-point lined up the sheet and the film's middle by the potentials at their atoms. The insulator's edges are medians over 6 cells of the glass alone, which PET-MAD quenched and r²SCAN relaxed. They are from PBE0 with 1/ε∞ of exact exchange, in one snapshot of PET-MAD's zero-point and 300 K vibrations. The sheet is cut from the 2H crystal, as r²SCAN+rVV10 relaxes that. Its edges are the free sheet's in HSE06, each moved as spin–orbit coupling moves r²SCAN's. The code is our DFT code, but for the crystal, the spin–orbit shifts and the glass's ε∞, which are VASP's.", "check_against_measurements": {"summary": "This method failed its check, against 20 barriers for holes by photoemission on MoS₂ and WS₂ of one or more layers. A change of insulator was 1.31 eV off (root mean square), where 0.5 was allowed and predicting no change gives 1.28. The values were 1.0 eV off, and the worst, one each of TiO₂ and ZnO, 2.5 eV. Three changes of channel on silica were 0.95 eV off, against 0.57. Six conduction edges by internal photoemission were from 0.4 eV too low to 1.4 eV too high. These figures are from before hydrogen was tethered to the anions in the melt. The channel's gap, which the barrier for electrons subtracts, is unchecked, as are the density, the permittivity and the bonds.", "properties": {}}, "caveats": ["The barriers rest on the dipoles of the film's faces, which the potential and the assumed amount of hydrogen set, and the standard errors leave that out. The potential feels no long-range field, and nothing keeps a film unpolarised. So a stack's barriers are for the film's middle, between faces whose own can differ by 2 eV. An insulator that is grown on a sheet may meet it quite differently, and its screening of the sheet's gap isn't included.", "A stack has a gap if r²SCAN gives it over 0.3 eV at its one k-point. The others are averaged in, and the mean is unsound if they are the majority.", "By our own rule, a cell is partly crystallised if its cations' strongest Bragg peak is over half a perfect crystal's. Glassy ones have 0.15 to 0.4 of it, and some lie between.", "The hybrid's gaps of these glasses can miss those of real films by about 2 eV either way. Silica's is 9.9 eV against a measured 8.9 (Afanas'ev and Stesmans, 2000).", "The quick quench leaves defects in some films, such as molecules of water, or silicon with under four anions."], "this_stack": {"electron_barrier_ev": 1.524, "hole_barrier_ev": 2.572, "r2scan_gap_at_one_k_point_ev": 2.137}, "mean_of_all_stacks": {"electron_barrier_ev": 1.301, "hole_barrier_ev": 2.797, "percent_with_a_gap": 100.0}, "partly_crystallised": false, "strongest_bragg_peak_of_the_cations": 0.279, "closest_pair_across_without_hydrogen": {"atoms": "S–O", "angstrom": 2.85}, "hydrogens_on_no_anion": 0, "oxygens_with_two_or_more_hydrogens": 1, "silicons_with_under_four_anions": 0, "quench_ps": 14.4, "structure_from_learned_potential": {"lattice_angstrom": [[11.0, 0.0, 0.0], [-5.5, 9.526, 0.0], [0.0, 0.0, 26.597]], "sites_fractional": [["Mo", 0.1595, 0.6618, 0.0511], ["S", 0.8258, 0.3264, 0.9923], ["S", 0.8264, 0.3292, 0.1093], ["Mo", 0.3271, 0.9953, 0.0514], ["S", 0.9943, 0.6629, 0.9923], ["S", 0.9923, 0.6616, 0.1093], ["Mo", 0.158, 0.1621, 0.0507], ["S", 0.8261, 0.8295, 0.9924], ["S", 0.8248, 0.8283, 0.1091], ["Mo", 0.3252, 0.4953, 0.0512], ["S", 0.9916, 0.1618, 0.9924], ["S", 0.9923, 0.1621, 0.1094], ["Mo", 0.493, 0.8288, 0.0513], ["S", 0.1591, 0.4952, 0.9928], ["S", 0.1586, 0.4951, 0.1097], ["Mo", 0.4929, 0.3283, 0.0508], ["S", 0.159, 0.9944, 0.9933], ["S", 0.159, 0.9957, 0.1094], ["Mo", 0.6596, 0.662, 0.0505], ["S", 0.3257, 0.3298, 0.9927], ["S", 0.3244, 0.3274, 0.1089], ["Mo", 0.8253, 0.9954, 0.051], ["S", 0.4921, 0.6624, 0.9927], ["S", 0.4931, 0.6614, 0.1096], ["Mo", 0.6596, 0.1611, 0.0514], ["S", 0.3267, 0.8288, 0.993], ["S", 0.3255, 0.8281, 0.1095], ["Mo", 0.8275, 0.495, 0.0501], ["S", 0.494, 0.1612, 0.9929], ["S", 0.4932, 0.163, 0.1098], ["Mo", 0.9916, 0.8276, 0.0511], ["S", 0.6595, 0.495, 0.9919], ["S", 0.6625, 0.4962, 0.1081], ["Mo", 0.9924, 0.3281, 0.051], ["S", 0.659, 0.995, 0.9929], ["S", 0.6594, 0.9952, 0.1098], ["O", 0.7633, 0.4029, 0.5908], ["O", 0.6399, 0.2414, 0.7921], ["O", 0.5008, 0.4255, 0.1932], ["Ta", 0.2875, 0.0764, 0.3362], ["O", 0.4106, 0.2292, 0.2853], ["Ta", 0.9939, 0.139, 0.8054], ["O", 0.2505, 0.5099, 0.5779], ["O", 0.3798, 0.7551, 0.3236], ["O", 0.68, 0.8475, 0.4925], ["O", 0.7889, 0.793, 0.6926], ["Ta", 0.2161, 0.7386, 0.2875], ["O", 0.4627, 0.1676, 0.3703], ["O", 0.8833, 0.1506, 0.4604], ["O", 0.1477, 0.2891, 0.8558], ["O", 0.8925, 0.5493, 0.5039], ["O", 0.2824, 0.1391, 0.6901], ["Ta", 0.67, 0.3766, 0.6536], ["Ta", 0.0776, 0.6333, 0.6677], ["Ta", 0.9023, 0.5903, 0.5719], ["O", 0.4083, 0.0456, 0.7476], ["O", 0.6251, 0.8002, 0.3891], ["O", 0.1346, 0.0979, 0.5614], ["O", 0.4818, 0.0003, 0.8401], ["Si", 0.0046, 0.088, 0.5931], ["O", 0.1011, 0.4743, 0.6573], ["O", 0.2863, 0.9864, 0.6056], ["Si", 0.2775, 0.3666, 0.3911], ["Ta", 0.8856, 0.4006, 0.766], ["Ta", 0.2994, 0.0835, 0.5476], ["O", 0.1754, 0.5802, 0.2487], ["O", 0.2534, 0.3546, 0.6526], ["Ta", 0.4038, 0.9347, 0.4806], ["O", 0.2498, 0.3549, 0.251], ["O", 0.1324, 0.0659, 0.8182], ["Ta", 0.6092, 0.2875, 0.3225], ["O", 0.2299, 0.9526, 0.496], ["Si", 0.5325, 0.0668, 0.7849], ["O", 0.3911, 0.845, 0.2301], ["O", 0.6346, 0.5906, 0.5221], ["O", 0.7698, 0.0192, 0.6776], ["O", 0.5187, 0.9977, 0.6657], ["O", 0.3901, 0.5326, 0.4863], ["O", 0.0195, 0.6999, 0.4249], ["O", 0.028, 0.5644, 0.7377], ["O", 0.8925, 0.9198, 0.4277], ["Si", 0.5889, 0.3567, 0.7811], ["Ta", 0.7261, 0.7831, 0.5504], ["Si", 0.1693, 0.7091, 0.4093], ["Ta", 0.4632, 0.4208, 0.2563], ["O", 0.5795, 0.9952, 0.4468], ["O", 0.2226, 0.238, 0.3472], ["O", 0.0716, 0.7722, 0.2625], ["O", 0.079, 0.3913, 0.5036], ["O", 0.6232, 0.5181, 0.6436], ["O", 0.4755, 0.088, 0.5251], ["Ta", 0.7787, 0.0815, 0.3005], ["O", 0.1205, 0.0344, 0.2825], ["O", 0.8562, 0.9773, 0.5674], ["O", 0.1299, 0.3344, 0.4148], ["Si", 0.881, 0.9675, 0.692], ["O", 0.466, 0.5323, 0.7132], ["O", 0.6258, 0.0104, 0.7577], ["Ta", 0.3423, 0.3287, 0.7083], ["Ta", 0.5102, 0.7047, 0.3349], ["Ta", 0.4971, 0.4273, 0.4882], ["O", 0.4058, 0.2907, 0.5354], ["O", 0.9027, 0.4536, 0.8363], ["O", 0.6384, 0.391, 0.4629], ["Ta", 0.9407, 0.8129, 0.391], ["Si", 0.998, 0.8669, 0.2701], ["Ta", 0.8204, 0.4935, 0.4348], ["O", 0.1305, 0.6642, 0.3499], ["O", 0.9174, 0.0802, 0.2551], ["O", 0.8984, 0.5997, 0.6542], ["O", 0.6396, 0.4462, 0.2866], ["O", 0.2138, 0.82, 0.6822], ["Si", 0.1544, 0.3943, 0.6197], ["O", 0.9425, 0.0231, 0.7466], ["O", 0.739, 0.3859, 0.3707], ["O", 0.6397, 0.8974, 0.2916], ["O", 0.9212, 0.394, 0.4298], ["O", 0.5981, 0.7338, 0.6036], ["O", 0.3587, 0.7737, 0.5174], ["O", 0.0864, 0.6465, 0.5904], ["O", 0.5349, 0.7879, 0.699], ["O", 0.774, 0.344, 0.705], ["Si", 0.6126, 0.957, 0.6998], ["O", 0.195, 0.6066, 0.4446], ["O", 0.3104, 0.9427, 0.3043], ["O", 0.7945, 0.0656, 0.3678], ["O", 0.5237, 0.6106, 0.2767], ["O", 0.7455, 0.5028, 0.7822], ["O", 0.6833, 0.1855, 0.289], ["Ta", 0.7377, 0.9722, 0.4352], ["O", 0.1376, 0.958, 0.3795], ["O", 0.9124, 0.8512, 0.2194], ["O", 0.8599, 0.0524, 0.8481], ["O", 0.9932, 0.277, 0.314], ["O", 0.8745, 0.7454, 0.569], ["Ta", 0.2546, 0.5656, 0.5092], ["O", 0.3053, 0.8626, 0.4166], ["O", 0.9015, 0.8173, 0.3213], ["Ta", 0.3591, 0.0216, 0.6744], ["O", 0.0004, 0.0249, 0.6492], ["O", 0.5106, 0.2135, 0.6403], ["O", 0.5335, 0.3446, 0.7242], ["O", 0.4764, 0.3487, 0.8204], ["O", 0.244, 0.2968, 0.766], ["O", 0.7802, 0.632, 0.4059], ["O", 0.9541, 0.2812, 0.7738], ["O", 0.3759, 0.5192, 0.3642], ["O", 0.3788, 0.3422, 0.4287], ["Ta", 0.2746, 0.2337, 0.8398], ["Ta", 0.1004, 0.2133, 0.2867], ["O", 0.3308, 0.1675, 0.8967], ["Ta", 0.6025, 0.672, 0.6716], ["O", 0.0275, 0.2464, 0.5988], ["Si", 0.0015, 0.3149, 0.4514], ["H", 0.8793, 0.9178, 0.2178], ["H", 0.2051, 0.5115, 0.2442], ["H", 0.4812, 0.8771, 0.2469], ["H", 0.3881, 0.7894, 0.2014], ["H", 0.4418, 0.0423, 0.8614], ["H", 0.7805, 0.5394, 0.8155], ["H", 0.2665, 0.0962, 0.9196], ["H", 0.9447, 0.4183, 0.8596]]}, "structure_after_r2scan": {"lattice_angstrom": [[11.0, 0.0, 0.0], [-5.5, 9.526, 0.0], [0.0, 0.0, 26.597]], "sites_fractional": [["Mo", 0.1619, 0.6236, 0.0491], ["S", 0.8292, 0.2897, 0.99], ["S", 0.8291, 0.2909, 0.1075], ["Mo", 0.3296, 0.9577, 0.0492], ["S", 0.9963, 0.6238, 0.9899], ["S", 0.9946, 0.6235, 0.1076], ["Mo", 0.162, 0.1241, 0.0487], ["S", 0.8288, 0.7904, 0.9898], ["S", 0.8283, 0.7897, 0.107], ["Mo", 0.329, 0.4578, 0.0495], ["S", 0.9956, 0.124, 0.9899], ["S", 0.9956, 0.1234, 0.1076], ["Mo", 0.4963, 0.7907, 0.0488], ["S", 0.1625, 0.4574, 0.9905], ["S", 0.1617, 0.457, 0.1081], ["Mo", 0.4958, 0.2908, 0.049], ["S", 0.1627, 0.9571, 0.9904], ["S", 0.1617, 0.957, 0.1075], ["Mo", 0.6623, 0.6234, 0.0485], ["S", 0.3292, 0.2928, 0.9907], ["S", 0.3277, 0.2894, 0.1075], ["Mo", 0.829, 0.9571, 0.0486], ["S", 0.4951, 0.6236, 0.9902], ["S", 0.4969, 0.6248, 0.1076], ["Mo", 0.6624, 0.1238, 0.049], ["S", 0.3291, 0.7906, 0.9905], ["S", 0.3294, 0.79, 0.1077], ["Mo", 0.8293, 0.4571, 0.0483], ["S", 0.496, 0.1239, 0.9904], ["S", 0.4961, 0.1246, 0.1079], ["Mo", 0.9951, 0.79, 0.0486], ["S", 0.6619, 0.4565, 0.9897], ["S", 0.6641, 0.4575, 0.107], ["Mo", 0.9958, 0.2903, 0.0489], ["S", 0.6624, 0.9573, 0.99], ["S", 0.6629, 0.9573, 0.1077], ["O", 0.7593, 0.4103, 0.5911], ["O", 0.6388, 0.2505, 0.7922], ["O", 0.4996, 0.4424, 0.192], ["Ta", 0.2893, 0.0903, 0.3366], ["O", 0.4106, 0.2432, 0.2852], ["Ta", 0.9845, 0.1425, 0.8079], ["O", 0.2514, 0.5222, 0.578], ["O", 0.3768, 0.7648, 0.3269], ["O", 0.6807, 0.8637, 0.494], ["O", 0.7855, 0.8031, 0.6931], ["Ta", 0.2153, 0.7517, 0.2884], ["O", 0.4645, 0.1828, 0.3703], ["O", 0.8845, 0.1649, 0.4602], ["O", 0.1422, 0.285, 0.8575], ["O", 0.8892, 0.5585, 0.5047], ["O", 0.2776, 0.1462, 0.6917], ["Ta", 0.6631, 0.381, 0.6531], ["Ta", 0.0759, 0.6404, 0.6688], ["Ta", 0.9003, 0.5986, 0.573], ["O", 0.4053, 0.0546, 0.7493], ["O", 0.625, 0.8141, 0.3905], ["O", 0.1448, 0.1143, 0.5657], ["O", 0.4848, 0.0083, 0.8408], ["Si", 0.0097, 0.1006, 0.5948], ["O", 0.1045, 0.4843, 0.6587], ["O", 0.2807, 0.9872, 0.6072], ["Si", 0.2785, 0.3787, 0.392], ["Ta", 0.8783, 0.4073, 0.767], ["Ta", 0.3123, 0.1029, 0.5521], ["O", 0.1694, 0.5886, 0.252], ["O", 0.2616, 0.3688, 0.6514], ["Ta", 0.4092, 0.9527, 0.4826], ["O", 0.2495, 0.3685, 0.2513], ["O", 0.1225, 0.0675, 0.8145], ["Ta", 0.6097, 0.3021, 0.3216], ["O", 0.2443, 0.9847, 0.4967], ["Si", 0.5311, 0.0749, 0.7856], ["O", 0.3909, 0.8522, 0.2326], ["O", 0.638, 0.6066, 0.5207], ["O", 0.7648, 0.0281, 0.6761], ["O", 0.5167, 0.0126, 0.6662], ["O", 0.3895, 0.5454, 0.487], ["O", 0.0221, 0.717, 0.4282], ["O", 0.0229, 0.5681, 0.7381], ["O", 0.8929, 0.9315, 0.4298], ["Si", 0.5844, 0.3633, 0.7815], ["Ta", 0.7287, 0.7968, 0.5511], ["Si", 0.1707, 0.7256, 0.411], ["Ta", 0.4642, 0.4361, 0.2552], ["O", 0.5836, 0.0138, 0.4477], ["O", 0.2233, 0.2508, 0.348], ["O", 0.0721, 0.786, 0.2631], ["O", 0.0786, 0.4051, 0.5038], ["O", 0.6236, 0.5277, 0.6451], ["O", 0.4837, 0.0982, 0.5312], ["Ta", 0.7788, 0.0942, 0.3009], ["O", 0.1216, 0.047, 0.2833], ["O", 0.8635, 0.9901, 0.5675], ["O", 0.1307, 0.3477, 0.4151], ["Si", 0.8757, 0.9776, 0.6924], ["O", 0.4678, 0.5422, 0.7157], ["O", 0.6237, 0.0191, 0.7574], ["Ta", 0.3415, 0.3382, 0.7089], ["Ta", 0.5102, 0.718, 0.3358], ["Ta", 0.4984, 0.4408, 0.4887], ["O", 0.4141, 0.3098, 0.5381], ["O", 0.8965, 0.4697, 0.8361], ["O", 0.6373, 0.4006, 0.4632], ["Ta", 0.9434, 0.8272, 0.3925], ["Si", 0.9978, 0.88, 0.2713], ["Ta", 0.8194, 0.5055, 0.4353], ["O", 0.1291, 0.6838, 0.3515], ["O", 0.9167, 0.0916, 0.2563], ["O", 0.8976, 0.6077, 0.6549], ["O", 0.6407, 0.46, 0.2848], ["O", 0.2109, 0.827, 0.6852], ["Si", 0.158, 0.4065, 0.6202], ["O", 0.9309, 0.0328, 0.7475], ["O", 0.7371, 0.4003, 0.3707], ["O", 0.6373, 0.9092, 0.2932], ["O", 0.9223, 0.408, 0.429], ["O", 0.5995, 0.7439, 0.6039], ["O", 0.3586, 0.7883, 0.5177], ["O", 0.0848, 0.6537, 0.5913], ["O", 0.5301, 0.7973, 0.698], ["O", 0.768, 0.3508, 0.7049], ["Si", 0.6086, 0.9668, 0.6992], ["O", 0.1963, 0.6196, 0.4444], ["O", 0.3128, 0.956, 0.3053], ["O", 0.797, 0.0764, 0.368], ["O", 0.5213, 0.6244, 0.277], ["O", 0.7386, 0.5113, 0.7806], ["O", 0.6854, 0.2001, 0.2891], ["Ta", 0.7386, 0.9855, 0.4357], ["O", 0.1395, 0.9721, 0.3801], ["O", 0.9096, 0.862, 0.2211], ["O", 0.8508, 0.0507, 0.8499], ["O", 0.9942, 0.2891, 0.3149], ["O", 0.874, 0.7545, 0.57], ["Ta", 0.2547, 0.5797, 0.5096], ["O", 0.3071, 0.8781, 0.4193], ["O", 0.9031, 0.8314, 0.323], ["Ta", 0.3513, 0.0265, 0.6759], ["O", 0.9992, 0.036, 0.6512], ["O", 0.4988, 0.2226, 0.638], ["O", 0.5283, 0.3482, 0.7245], ["O", 0.4711, 0.3513, 0.8211], ["O", 0.2417, 0.3058, 0.7663], ["O", 0.782, 0.6447, 0.4061], ["O", 0.9453, 0.287, 0.7776], ["O", 0.3786, 0.5307, 0.3654], ["O", 0.3769, 0.3515, 0.4303], ["Ta", 0.2679, 0.2307, 0.8382], ["Ta", 0.1021, 0.2269, 0.2875], ["O", 0.3209, 0.1467, 0.8907], ["Ta", 0.5997, 0.6812, 0.6725], ["O", 0.0301, 0.2582, 0.6], ["Si", 0.0024, 0.3296, 0.4513], ["H", 0.8765, 0.9285, 0.2191], ["H", 0.2013, 0.5245, 0.2419], ["H", 0.4828, 0.8776, 0.247], ["H", 0.3842, 0.8142, 0.1991], ["H", 0.4447, 0.0478, 0.8632], ["H", 0.7761, 0.5596, 0.8122], ["H", 0.2544, 0.07, 0.9115], ["H", 0.9451, 0.4461, 0.8609]]}, "definitions": "The barrier for holes is the channel's valence edge less the insulator's, and that for electrons is the insulator's conduction edge less the channel's. By our own rule, the glass's valence edge passes over one filled level for every 20 anions, which in oxides usually puts it 0.2 to 0.7 eV under the highest, and with nitrogen can put it further. Its conduction edge passes over up to as many empty levels that are spread over fewer than ten atoms.", "run_times": ["r²SCAN and HSE06 on the channel in our DFT code, 2 runs (3 to 12 atoms): 8 to 30 s each on 16 vCPUs (AMD EPYC, Intel Xeon).", "melt, quench and vibrations of the glass with PET-MAD, 6 runs (104 atoms): 1,249 to 1,874 s each on 4 vCPUs (AMD EPYC, Intel Xeon).", "r²SCAN relaxation of the glass in our DFT code, 6 runs (104 atoms): 142 to 403 s each on 16 vCPUs (AMD EPYC, Intel Xeon).", "levels of the glass in our DFT code, once with HSE06 and twice with dielectric-dependent PBE0, 6 runs (104 atoms): 232 to 567 s each on 16 vCPUs (AMD EPYC, Intel Xeon).", "melt and quench of the film with PET-MAD, 16 runs (126 atoms): 1,244 to 2,056 s each on 4 vCPUs (AMD EPYC, Intel Xeon).", "relaxation of the sheet on the film with PET-MAD and D3, 16 runs (162 atoms): 260 to 736 s each on 4 vCPUs (AMD EPYC, Intel Xeon).", "r²SCAN+rVV10 relaxation of the stack in our DFT code, 16 runs (162 atoms): 72 to 241 s each on 16 vCPUs (AMD EPYC, Intel Xeon)."]}